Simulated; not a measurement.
{"material": "amorphous SiO₂/largely crystalline HfO₂ with an oxide layer of 50% Al and 50% W", "family": "dipole layers between amorphous silica and largely crystalline hafnia", "design": {"dopant": "Al", "codopant": "W", "share": 50}, "added_cations_1e14_per_cm2": {"Al": 3.63, "W": 3.63}, "method": "Learned potentials made this structure. NEP89 quenched the two films, and PET-MAD relaxed them, and then, with every mass set to 25 u, melted the middle of the stack at 5000 K, held it at 3200 K for 4.5 ps, cooled it to 1400 K in 9 ps and then to 100 K, and relaxed it. r²SCAN at 500 eV (PAW, Γ point, dipole correction) then relaxed it for up to 12 steps, towards 0.12 eV/Å. Atoms tagged 0 stayed where the potentials put them, and those tagged 2 moved as one body. The undoped stacks' and crystalline oxides' values were calculated beforehand in the DFT code, with the same PAW files. A threshold shift is the vacuum step of a blank, which is the same stack with a layer of HfO₂, less this stack's.", "check_against_measurements": "This method missed its check: for six elements, differences between mean shifts were 0.32 V off, where 0.25 was allowed and predicting no change gives 0.44. That supports a large change's direction, and not its size. The other quantities are unchecked. Measured with Al alone, in other stacks: +40 mV for each 10¹⁴/cm² (Suarez-Segovia et al., IEEE Electron Device Letters), and +0.12 V for 0.56 nm of its oxide (Zheng et al., IEEE Transactions on Electron Devices, 2022). No measured shift was compared for W.", "limits": "There is no silicon channel, gate metal or fixed charge, and the layer was put at the interface by hand. The potentials have no explicit long-range electrostatics. PET-MAD's energies favour large dipoles more than r²SCAN's do, so it probably exaggerates differences between layers. The slab's free faces can set its gap. The melt's height is fixed by an assumed volume for each oxide, which the added thickness mostly repeats.", "note": "This is one small glass. Its step scatters from glass to glass by 0.6 to 1.2 V, depending on the layer, so only the mean of many is a prediction. A state's shares are as the DFT code divides it among the atoms, and another division would give other shares.", "zero_of_the_shifts": "The blank only adds HfO₂ to HfO₂, which should shift nothing, yet its vacuum step lies 0.26 ± 0.05 V from that of the stack with no layer, for an unknown cause. So the zero of these shifts is unsure by about that much, and those from the blank were mostly more negative than the measured ones.", "threshold_shift_of_all_cells_V": {"mean": 0.095, "standard_error": 0.073, "cells": 124, "mean_from_the_stack_with_no_layer": 0.362}, "r2SCAN": {"vacuum_step_hafnia_less_silica_eV": -1.081, "slab_gap_eV": 3.233, "highest_filled_state_shares": {"Si": 0.0, "O": 0.94, "Hf": 0.06, "Al": 0.0, "W": 0.0}, "lowest_empty_state_shares": {"Si": 0.0, "O": 0.4, "Hf": 0.07, "Al": 0.0, "W": 0.53}, "threshold_shift_V": -0.315, "largest_force_left_eV_per_angstrom": 0.117, "dopants": {"Al": {"effective_coordination_number": 4.45, "oxygen_bond_angstrom": 1.818, "share_of_its_oxygens_on_Si": 0.0, "share_of_its_oxygens_on_Hf": 0.89}, "W": {"effective_coordination_number": 4.23, "oxygen_bond_angstrom": 1.824, "share_of_its_oxygens_on_Si": 0.0, "share_of_its_oxygens_on_Hf": 0.72}}, "Si_O_Si_bridges": 48, "oxygens_on_one_Si": 0, "O_O_bonds": 0}, "structure_from_the_learned_potentials": {"cell_angstrom": [10.5, 10.5, 30.0], "elements": "Si O O Si O O O O O O O O O O Si O O O O Si O Si O Si O O O Si O O Si O Si Si O O O O O Si O O Si Si Si Si Si O O O O O O Si Si O O O Si Si Si Si O O O O O O Si Si O O O O Hf O O Hf Hf O O Hf O O O O O Hf Hf O O Hf Hf O O Hf O O O O O Hf O O O Hf Hf Hf O O Hf O O O Hf O O O O O O O O Hf O Hf Hf Hf Hf O O O O O O O O Hf Hf Hf Hf O O O Al O O Al O O O O O Al O O O W W O W O W O O O O O O Al", "tags": "10011111001101001000000010101101100110010001010000011001001111001111100122122122222111111222112121112121222112121222112211221121211122121222111111111111111111111111111111", "positions_angstrom": [[5.39, 5.228, 10.123], [6.033, 1.217, 6.524], [3.886, 8.082, 8.84], [3.232, 4.37, 12.025], [1.29, 1.224, 12.169], [8.366, 6.079, 14.604], [10.268, 0.399, 10.07], [6.77, 4.531, 10.675], [4.447, 2.524, 8.25], [1.002, 2.716, 5.487], [1.61, 4.533, 11.908], [7.637, 2.186, 11.498], [8.086, 0.843, 8.209], [1.32, 7.871, 9.859], [3.244, 1.565, 8.78], [6.092, 9.52, 8.056], [9.892, 8.342, 14.991], [9.304, 9.105, 8.258], [6.905, 5.936, 6.252], [1.547, 9.244, 6.09], [5.449, 5.414, 8.502], [9.769, 4.477, 8.719], [0.288, 3.91, 7.619], [2.596, 6.413, 6.214], [6.498, 0.047, 12.621], [10.462, 9.365, 5.811], [7.903, 10.154, 10.471], [6.982, 0.121, 7.226], [8.708, 3.017, 20.63], [4.041, 4.417, 10.593], [2.14, 1.703, 6.102], [9.285, 4.341, 11.833], [4.246, 7.038, 12.182], [4.805, 9.402, 9.027], [7.857, 9.764, 6.158], [8.843, 3.374, 9.472], [2.752, 7.591, 11.907], [8.753, 5.523, 8.029], [1.642, 5.239, 5.616], [2.87, 1.513, 11.917], [5.622, 3.816, 6.351], [9.032, 7.354, 6.195], [8.516, 5.862, 6.465], [7.791, 0.594, 11.804], [4.952, 2.414, 6.699], [0.132, 0.21, 11.681], [9.152, 8.893, 6.623], [4.192, 6.049, 6.194], [2.104, 0.169, 5.55], [2.278, 7.878, 5.508], [9.487, 4.816, 5.604], [2.914, 1.807, 10.318], [0.661, 9.227, 11.994], [5.515, 5.344, 6.867], [2.284, 7.912, 8.591], [5.223, 9.541, 10.564], [2.138, 6.531, 7.768], [2.01, 1.713, 7.738], [8.945, 10.378, 9.231], [1.224, 7.827, 11.464], [0.171, 5.141, 11.44], [8.108, 3.624, 10.906], [3.814, 0.082, 8.618], [1.738, 9.137, 7.694], [0.187, 5.192, 9.828], [9.246, 0.411, 12.56], [5.199, 6.659, 10.905], [3.396, 2.873, 12.641], [5.115, 9.808, 12.149], [0.465, 4.179, 6.029], [3.65, 2.209, 5.752], [4.714, 7.338, 16.667], [7.294, 10.119, 24.447], [2.046, 3.108, 24.464], [7.667, 8.34, 20.41], [2.046, 10.113, 24.452], [4.489, 6.605, 24.513], [2.431, 8.184, 20.412], [5.918, 3.108, 22.973], [9.733, 3.112, 24.51], [7.293, 3.115, 24.44], [0.673, 10.113, 22.98], [9.735, 6.615, 24.504], [8.18, 2.061, 18.293], [6.059, 4.717, 18.981], [10.358, 10.277, 17.43], [0.958, 3.132, 20.828], [9.669, 10.234, 15.592], [2.409, 4.906, 20.434], [2.045, 6.615, 24.463], [4.489, 3.103, 24.508], [0.675, 3.114, 22.989], [10.083, 3.232, 19.18], [1.072, 4.802, 18.782], [10.058, 4.863, 22.695], [1.71, 1.165, 16.842], [2.082, 8.361, 22.501], [0.803, 0.65, 15.172], [0.933, 9.996, 20.496], [6.252, 10.108, 20.886], [7.33, 8.362, 22.496], [5.538, 5.315, 17.207], [10.056, 8.364, 22.689], [3.461, 6.504, 20.691], [2.085, 4.865, 22.508], [8.588, 8.363, 24.078], [3.338, 1.356, 24.086], [7.419, 1.453, 20.376], [7.043, 6.711, 16.962], [7.332, 4.871, 22.491], [4.908, 9.97, 19.323], [4.488, 10.105, 24.511], [8.781, 6.625, 20.696], [9.735, 10.113, 24.503], [8.585, 1.363, 24.075], [7.328, 1.364, 22.489], [1.899, 3.095, 16.717], [7.721, 8.929, 16.12], [10.057, 1.366, 22.691], [4.802, 1.356, 22.689], [3.444, 10.116, 20.713], [2.458, 9.092, 16.424], [4.807, 4.859, 22.698], [3.337, 8.355, 24.086], [6.131, 3.156, 20.871], [10.156, 6.556, 19.143], [8.585, 4.863, 24.078], [2.234, 1.309, 20.257], [5.919, 10.109, 22.978], [9.755, 3.515, 16.931], [8.928, 4.911, 18.979], [9.362, 8.395, 19.11], [2.082, 1.368, 22.501], [4.805, 8.357, 22.695], [6.36, 1.656, 16.03], [7.295, 6.614, 24.457], [8.721, 10.499, 20.148], [0.676, 6.614, 22.986], [5.924, 6.609, 22.983], [3.34, 4.856, 24.091], [7.483, 5.023, 20.451], [3.742, 8.374, 18.816], [0.926, 6.569, 20.837], [7.023, 4.103, 16.286], [6.266, 8.407, 17.065], [3.828, 0.282, 12.381], [3.462, 3.125, 20.1], [10.137, 10.009, 19.2], [5.278, 10.008, 17.192], [1.49, 7.613, 18.594], [5.715, 1.419, 19.034], [3.275, 0.83, 18.388], [4.96, 8.343, 12.881], [2.082, 4.719, 17.25], [8.701, 1.561, 15.355], [9.826, 6.498, 17.056], [1.989, 6.273, 16.301], [4.89, 1.351, 16.912], [8.704, 7.194, 15.85], [6.458, 8.603, 18.837], [2.866, 7.613, 17.202], [0.772, 1.556, 18.814], [8.194, 2.752, 16.601], [0.2, 6.677, 11.964], [4.758, 3.143, 17.514], [3.932, 5.582, 12.919], [3.58, 5.37, 17.98], [6.345, 6.691, 20.889], [3.579, 1.226, 15.751], [5.09, 3.165, 19.368]]}, "structure_after_r2SCAN": {"cell_angstrom": [10.5, 10.5, 30.0], "elements": "Si O O Si O O O O O O O O O O Si O O O O Si O Si O Si O O O Si O O Si O Si Si O O O O O Si O O Si Si Si Si Si O O O O O O Si Si O O O Si Si Si Si O O O O O O Si Si O O O O Hf O O Hf Hf O O Hf O O O O O Hf Hf O O Hf Hf O O Hf O O O O O Hf O O O Hf Hf Hf O O Hf O O O Hf O O O O O O O O Hf O Hf Hf Hf Hf O O O O O O O O Hf Hf Hf Hf O O O Al O O Al O O O O O Al O O O W W O W O W O O O O O O Al", "tags": "10011111001101001000000010101101100110010001010000011001001111001111100122122122222111111222112121112121222112121222112211221121211122121222111111111111111111111111111111", "positions_angstrom": [[5.408, 5.219, 10.123], [6.033, 1.217, 6.524], [3.886, 8.082, 8.84], [3.244, 4.35, 12.018], [1.271, 1.233, 12.114], [7.756, 6.294, 13.968], [10.234, 0.386, 10.085], [6.79, 4.529, 10.665], [4.447, 2.524, 8.25], [1.002, 2.716, 5.487], [1.631, 4.526, 11.876], [7.634, 2.168, 11.456], [8.086, 0.843, 8.209], [1.327, 7.871, 9.864], [3.244, 1.565, 8.78], [6.092, 9.52, 8.056], [9.348, 8.496, 14.414], [9.304, 9.105, 8.258], [6.905, 5.936, 6.252], [1.547, 9.244, 6.09], [5.449, 5.414, 8.502], [9.769, 4.477, 8.719], [0.288, 3.91, 7.619], [2.596, 6.413, 6.214], [6.472, 0.038, 12.6], [10.462, 9.365, 5.811], [7.86, 10.131, 10.434], [6.982, 0.121, 7.226], [8.15, 3.196, 20.011], [4.072, 4.394, 10.602], [2.14, 1.703, 6.102], [9.305, 4.301, 11.829], [4.25, 7.018, 12.183], [4.805, 9.402, 9.027], [7.857, 9.764, 6.158], [8.852, 3.362, 9.459], [2.755, 7.562, 11.908], [8.753, 5.523, 8.029], [1.642, 5.239, 5.616], [2.857, 1.507, 11.912], [5.622, 3.816, 6.351], [9.032, 7.354, 6.195], [8.516, 5.862, 6.465], [7.74, 0.578, 11.749], [4.952, 2.414, 6.699], [0.125, 0.191, 11.685], [9.152, 8.893, 6.623], [4.192, 6.049, 6.194], [2.104, 0.169, 5.55], [2.278, 7.878, 5.508], [9.487, 4.816, 5.604], [2.93, 1.812, 10.317], [0.675, 9.219, 11.994], [5.515, 5.344, 6.867], [2.284, 7.912, 8.591], [5.212, 9.521, 10.567], [2.138, 6.531, 7.768], [2.01, 1.713, 7.738], [8.932, 10.369, 9.226], [1.227, 7.812, 11.469], [0.18, 5.126, 11.44], [8.12, 3.614, 10.893], [3.814, 0.082, 8.618], [1.738, 9.137, 7.694], [0.182, 5.192, 9.828], [9.186, 0.341, 12.528], [5.202, 6.643, 10.909], [3.394, 2.858, 12.646], [5.088, 9.79, 12.147], [0.465, 4.179, 6.029], [3.65, 2.209, 5.752], [4.154, 7.527, 16.066], [6.745, 10.332, 23.829], [1.497, 3.321, 23.847], [7.118, 8.562, 19.791], [1.497, 10.326, 23.834], [3.94, 6.818, 23.896], [1.863, 8.398, 19.797], [5.37, 3.321, 22.355], [9.184, 3.325, 23.893], [6.744, 3.328, 23.823], [0.124, 10.326, 22.363], [9.186, 6.828, 23.886], [7.51, 2.227, 17.66], [5.498, 4.918, 18.363], [9.803, 10.48, 16.827], [0.405, 3.37, 20.219], [9.136, 10.409, 14.96], [1.868, 5.134, 19.813], [1.497, 6.828, 23.845], [3.941, 3.316, 23.89], [0.126, 3.327, 22.372], [9.545, 3.451, 18.601], [0.507, 5.021, 18.177], [9.51, 5.076, 22.077], [1.125, 1.38, 16.289], [1.533, 8.574, 21.883], [0.276, 0.847, 14.616], [0.373, 10.192, 19.89], [5.69, 10.321, 20.266], [6.781, 8.575, 21.878], [4.971, 5.505, 16.596], [9.508, 8.577, 22.071], [2.903, 6.736, 20.098], [1.536, 5.078, 21.89], [8.039, 8.576, 23.46], [2.789, 1.568, 23.468], [6.849, 1.656, 19.753], [6.476, 6.902, 16.358], [6.783, 5.084, 21.874], [4.344, 10.164, 18.705], [3.94, 10.318, 23.893], [8.217, 6.845, 20.076], [9.186, 10.326, 23.886], [8.036, 1.576, 23.457], [6.78, 1.577, 21.871], [1.326, 3.304, 16.153], [7.168, 9.11, 15.505], [9.509, 1.579, 22.073], [4.253, 1.569, 22.072], [2.891, 10.326, 20.11], [1.907, 9.25, 15.766], [4.258, 5.072, 22.08], [2.789, 8.568, 23.469], [5.567, 3.357, 20.244], [9.588, 6.774, 18.524], [8.036, 5.076, 23.46], [1.685, 1.508, 19.657], [5.371, 10.322, 22.36], [9.192, 3.65, 16.356], [8.377, 5.109, 18.393], [8.81, 8.616, 18.495], [1.533, 1.581, 21.883], [4.257, 8.57, 22.078], [5.725, 1.888, 15.331], [6.746, 6.827, 23.839], [8.16, 10.705, 19.552], [0.127, 6.827, 22.368], [5.376, 6.822, 22.366], [2.792, 5.069, 23.473], [6.918, 5.242, 19.835], [3.172, 8.585, 18.194], [0.37, 6.782, 20.214], [6.46, 4.296, 15.693], [5.707, 8.599, 16.453], [3.798, 0.259, 12.368], [2.9, 3.327, 19.493], [9.577, 10.239, 18.592], [4.733, 10.216, 16.573], [0.922, 7.823, 17.963], [5.111, 1.62, 18.409], [2.678, 1.016, 17.795], [4.951, 8.329, 12.891], [1.53, 4.923, 16.667], [8.104, 1.704, 14.771], [9.243, 6.639, 16.439], [1.458, 6.442, 15.681], [4.323, 1.555, 16.297], [8.131, 7.37, 15.242], [5.899, 8.804, 18.222], [2.303, 7.8, 16.59], [0.17, 1.735, 18.256], [7.619, 2.933, 15.997], [0.202, 6.661, 11.965], [4.173, 3.35, 16.903], [3.943, 5.56, 12.93], [3.009, 5.578, 17.435], [5.784, 6.901, 20.266], [2.978, 1.397, 15.178], [4.519, 3.371, 18.746]]}, "run_times": ["melt and quench of 2 cells with the learned potential PET-MAD, 64 runs (170 atoms): 2,884 to 5,459 s each on 4 vCPUs (AMD EPYC).", "r²SCAN relaxation, 127 runs (170 atoms): 126 to 1,342 s each on 16 vCPUs (AMD EPYC, Intel Xeon).", "HSE06 single point, 4 runs (170 atoms): 478 to 1,537 s each on 16 vCPUs (AMD EPYC, Intel Xeon)."]}